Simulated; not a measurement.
{"material": "P-3m1 HfTe₂(0001) on I4/mcm Nb₅Ge₃(110)", "family": "joints between two conductors", "design": {"substrate": "Nb5Ge3", "film": "HfTe2", "fit": 1}, "method": "One abrupt interface between two stoichiometric slabs in vacuum, at 0 K, with the film strained to the substrate. Indices are on the axes of each space group's standard setting. Each crystal was relaxed beforehand in r²SCAN+rVV10 in VASP. The learned potential PET-MAD ranked its faces and endings, and with D3 chose the arrangement, and but for magnetic metals and some other magnets set the film's thinning and inner displacements and each slab's far face, which DFT holds as they are. r²SCAN+rVV10 in our DFT code (PAW, 480 eV, dipole correction) relaxed up to 6 Å on each side of the interface, and the same atoms of each slab alone, for up to three pairs of endings. The values are those of the pair with the highest work of separation less the cost of its two cuts, which is the potential's less what the bare slabs gain in DFT.", "check_against_measurements": {"summary": "The works were compared with published values for 30 pairs. The 6 pairs of solid elements, whose values rest on estimated surface energies, were 0.27 J/m² off (root mean square), but the 24 of a metal on a carbide, nitride or boride, mostly measured as liquid drops and then raised by 28% (the median by which the solid metals' calculated surface energies exceed their liquids' measured surface tensions), were 1.3 J/m² too high on average, and their differences hardly beat predicting none (1.15 against 1.26 J/m²). The work functions of 41 faces, nearly all of elements, were 0.31 eV off, and 0.11 eV too low on average. Works between other compounds, and the distance, are unchecked. About a fifth of the library was added after this comparison: most of its magnets, ordered alloys and semimetals, every crystal of over 24 atoms, and those with Pr, Nd or a noble gas.", "properties": {"work of separation": {"bar": "missed, with an error in a change of 1.18 J/m², against a bar of 0.45 and 1.44 for predicting no change", "least_change_taken_as_resolved": "1.45 J/m²"}, "contact potential": {"bar": "missed, with an error in a change of 0.41 eV, against a bar of 0.30 and 0.82 for predicting no change", "least_change_taken_as_resolved": "0.45 eV"}}}, "warnings": ["Nothing tests how far the two crystals would react in time, or whether this interface could be grown. Other faces, endings or oxygen contents can give very different values."], "caution": "Some of these results are doubtful; see the notes after them.", "substrate": {"formula": "Nb5Ge3", "space_group": "I4/mcm", "lattice_lengths_A": [10.162, 10.162, 5.123], "face": "(110)", "cells_in_the_ending": 1, "outer_planes_before_relaxing": "Nb₂Ge, Nb₂ at 1.1 Å, Nb₂Ge₂ at 2.5 Å", "on_the_relaxed_bare_face": "each element's outermost atom lies at a depth of 0.0 Å for Ge and 0.1 Å for Nb", "bare_work_function_eV": 3.88}, "film": {"formula": "HfTe2", "space_group": "P-3m1", "lattice_lengths_A": [3.964, 3.964, 6.768], "face": "(0001)", "cells_in_the_ending": 1, "outer_planes_before_relaxing": "Te, Hf at 1.7 Å", "on_the_relaxed_bare_face": "each element's outermost atom lies at a depth of 0.0 Å for Te and 1.7 Å for Hf", "note": "The lattice lengths are the unstrained crystal's, and the bare levels the strained film's.", "bare_work_function_eV": 4.83}, "fit": "8 cells of HfTe₂(0001) on 3 of Nb₅Ge₃(110), with [1-540] along [1-13], in 110.4 Å² and 144 atoms; the film is strained by +4.7% and −3.1% in the plane and −0.6% along its normal", "values": {"work_of_separation_J_per_m2": 1.31, "shortest_distance_across_A": 2.69, "contact_potential_eV": 0.95}, "standard_errors": {}, "definitions": {"work_of_separation_J_per_m2": "The energy to part the interface into two relaxed slabs, with the film still strained.", "shortest_distance_across_A": "The shortest distance between an atom of the substrate and one of the film.", "contact_potential_eV": "The film's work function less the substrate's, on the bare faces that join."}, "search": ["the learned potential PET-MAD, with D3's dispersion, relaxed 30 placings of 3 pairs of endings, and has a work of separation of 1.50 J/m² for this one", "Nb₅Ge₃ ends, before relaxing and in one cell of its face, in Nb₂Ge, Nb₂ at 1.1 Å, Nb₂Ge₂ at 2.5 Å", "HfTe₂ ends, before relaxing and in one cell of its face, in Te, Hf at 1.7 Å"], "other_endings": ["in the same DFT with Nb₅Ge₃ ending in Ge, Nb₂Ge at 1.1 Å, Nb₂ at 2.1 Å (the cut goes through a plane of Ge₂, and leaves it partly filled, with Ge), which ranks 0.51 J/m² behind: contact potential +0.26 eV and work of separation 0.76 J/m², with a bare work function of 4.57 eV for Nb₅Ge₃ and Te–Nb nearest across (its joined cell's furthest atom, of Ge, moved 0.35 Å)", "in the same DFT with Nb₅Ge₃ ending in Ge₂, Nb₂Ge at 1.1 Å, Nb₂ at 2.1 Å, which ranks 0.90 J/m² behind: contact potential −0.02 eV and work of separation 0.42 J/m², with a bare work function of 4.85 eV for Nb₅Ge₃ and Hf–Ge nearest across (its joined cell's furthest atom, of Hf, moved 0.76 Å)"], "bonding": "shortest distance across 2.69 Å (Te–Ge, the film's atom first); contacts within 1.17 times their covalent radii and 0.7 Å of both atoms' shortest: Te–Ge 1.8 per nm² at 2.69–2.70 Å, Te–Nb 19.9 per nm² at 2.80–3.43 Å, Hf–Nb 0.9 per nm² at 3.67 Å", "structure": {"cell_A": [[7.684, 7.185, 0.0], [-7.684, 7.185, 0.0], [0.0, 0.0, 40.32]], "symbols": "Ge Ge Nb Nb Ge Nb Nb Nb Nb Ge Ge Nb Nb Ge Nb Nb Ge Ge Nb Nb Ge Nb Nb Nb Nb Ge Ge Nb Nb Ge Nb Nb Ge Ge Nb Nb Ge Nb Nb Nb Nb Ge Ge Nb Nb Ge Nb Nb Ge Ge Nb Nb Ge Nb Nb Nb Nb Ge Ge Nb Nb Ge Nb Nb Ge Ge Nb Nb Ge Nb Nb Nb Nb Ge Ge Nb Nb Ge Nb Nb Ge Ge Nb Nb Ge Nb Nb Nb Nb Ge Ge Nb Nb Ge Nb Nb Te Hf Te Te Hf Te Te Hf Te Te Hf Te Te Hf Te Te Hf Te Te Hf Te Te Hf Te Te Hf Te Te Hf Te Te Hf Te Te Hf Te Te Hf Te Te Hf Te Te Hf Te Te Hf Te", "substrate_atoms": 96, "positions_from_the_learned_potential_A": [[1.28, 7.19, 7.42], [-1.28, 7.19, 7.42], [0.01, 12.26, 8.48], [0.0, 9.3, 8.48], [2.56, 10.78, 8.54], [2.56, 8.25, 9.58], [-5.12, 6.11, 9.58], [1.29, 10.78, 10.97], [-1.29, 10.78, 10.97], [-0.0, 13.16, 10.99], [-0.0, 8.4, 10.99], [-5.12, 6.14, 12.44], [2.56, 8.24, 12.44], [2.56, 10.78, 13.36], [0.0, 9.33, 13.52], [0.0, 12.23, 13.52], [-1.28, 7.19, 14.58], [1.28, 7.19, 14.58], [-5.13, 5.05, 15.61], [2.56, 9.33, 15.61], [-0.0, 10.78, 15.76], [-0.0, 8.23, 16.71], [0.0, 13.33, 16.71], [-1.28, 10.77, 18.11], [1.28, 10.77, 18.11], [-5.13, 5.97, 18.18], [2.53, 8.38, 18.15], [0.0, 13.29, 19.57], [-0.01, 8.2, 19.66], [-0.01, 10.74, 20.42], [2.52, 9.38, 20.6], [-5.25, 5.02, 20.67], [-3.84, 7.19, 7.42], [-6.4, 7.19, 7.42], [2.57, 5.07, 8.48], [-5.12, 9.3, 8.48], [-2.56, 10.78, 8.54], [-2.56, 8.25, 9.58], [5.13, 6.11, 9.58], [-3.84, 10.78, 10.97], [1.27, 3.59, 10.97], [2.56, 5.97, 10.99], [-5.13, 8.4, 10.99], [5.12, 6.14, 12.44], [-2.56, 8.24, 12.44], [-2.56, 10.78, 13.36], [-5.12, 9.33, 13.52], [2.56, 5.04, 13.52], [-6.4, 7.19, 14.58], [-3.84, 7.19, 14.58], [5.12, 5.05, 15.61], [-2.56, 9.33, 15.61], [2.52, 3.59, 15.78], [-5.13, 8.24, 16.74], [2.57, 6.13, 16.72], [1.3, 3.6, 18.21], [-3.82, 10.78, 18.1], [5.13, 5.97, 18.18], [-2.55, 8.38, 18.15], [2.56, 6.12, 19.58], [-5.12, 8.26, 19.56], [2.75, 3.59, 20.49], [-2.51, 9.39, 20.6], [5.25, 5.03, 20.69], [6.4, 7.19, 7.42], [3.85, 7.19, 7.42], [-2.56, 5.07, 8.48], [5.13, 9.3, 8.48], [0.0, 3.59, 8.54], [0.0, 1.07, 9.58], [0.0, 6.11, 9.58], [-1.27, 3.59, 10.97], [3.83, 10.78, 10.97], [-2.56, 5.97, 10.99], [5.12, 8.4, 10.99], [-0.0, 6.14, 12.44], [-0.0, 1.05, 12.44], [0.0, 3.59, 13.36], [5.12, 9.33, 13.52], [-2.56, 5.04, 13.52], [3.84, 7.19, 14.58], [6.4, 7.19, 14.58], [-0.0, 5.04, 15.63], [-0.0, 2.14, 15.64], [-2.52, 3.59, 15.79], [5.12, 8.23, 16.74], [-2.57, 6.13, 16.72], [3.81, 10.77, 18.1], [-1.3, 3.6, 18.22], [-0.0, 5.97, 18.18], [-0.0, 1.23, 18.22], [-2.56, 6.12, 19.57], [5.11, 8.26, 19.55], [-2.75, 3.6, 20.49], [0.0, 2.24, 20.74], [0.04, 5.07, 20.68], [-1.95, 8.07, 32.9], [-0.02, 9.31, 31.16], [-0.02, 6.96, 29.43], [-2.01, 8.23, 26.32], [-0.02, 9.3, 24.67], [-0.03, 7.32, 22.52], [-0.03, 4.47, 32.9], [1.9, 5.71, 31.16], [1.9, 3.37, 29.43], [-0.03, 4.62, 25.89], [1.92, 6.11, 24.43], [1.76, 3.51, 22.98], [-5.79, 8.07, 32.9], [-3.87, 9.31, 31.16], [-3.87, 6.96, 29.43], [-5.84, 8.16, 26.34], [-4.01, 9.03, 24.43], [-3.8, 7.11, 22.15], [-3.87, 4.47, 32.9], [-1.95, 5.71, 31.16], [-1.95, 3.37, 29.43], [-3.82, 4.58, 25.91], [-1.99, 6.12, 24.42], [-1.82, 3.51, 22.99], [5.74, 8.07, 32.9], [-0.02, 2.12, 31.16], [-0.02, 14.14, 29.43], [5.79, 8.16, 26.34], [-0.02, 1.77, 24.36], [-0.03, 14.1, 22.32], [-0.03, 11.66, 32.9], [-5.79, 5.71, 31.16], [1.9, 10.55, 29.43], [-0.02, 11.93, 25.93], [-5.67, 6.15, 24.33], [1.98, 10.65, 23.06], [1.9, 8.07, 32.9], [3.82, 9.31, 31.16], [3.82, 6.96, 29.43], [1.96, 8.22, 26.33], [3.95, 9.03, 24.42], [3.76, 7.1, 22.16], [3.82, 4.47, 32.9], [5.74, 5.71, 31.16], [-1.95, 10.55, 29.43], [3.77, 4.58, 25.91], [5.63, 6.14, 24.33], [-2.02, 10.65, 23.07]], "relaxed_positions_A": [[1.28, 7.19, 7.42], [-1.28, 7.19, 7.42], [0.01, 12.26, 8.48], [0.0, 9.3, 8.48], [2.56, 10.78, 8.54], [2.56, 8.25, 9.58], [-5.12, 6.11, 9.58], [1.29, 10.78, 10.97], [-1.29, 10.78, 10.97], [-0.0, 13.16, 10.99], [-0.0, 8.4, 10.99], [-5.12, 6.14, 12.44], [2.56, 8.24, 12.44], [2.56, 10.78, 13.36], [0.0, 9.33, 13.52], [0.0, 12.23, 13.52], [-1.28, 7.19, 14.58], [1.28, 7.19, 14.58], [-5.12, 5.06, 15.63], [2.56, 9.31, 15.63], [-0.0, 10.78, 15.76], [-0.0, 8.22, 16.74], [-0.0, 13.33, 16.73], [-1.28, 10.76, 18.11], [1.28, 10.76, 18.11], [-5.13, 5.95, 18.19], [2.54, 8.4, 18.18], [-0.0, 13.29, 19.54], [-0.0, 8.21, 19.64], [-0.0, 10.74, 20.45], [2.51, 9.36, 20.65], [-5.25, 5.07, 20.72], [-3.84, 7.19, 7.42], [-6.4, 7.19, 7.42], [2.57, 5.07, 8.48], [-5.12, 9.3, 8.48], [-2.56, 10.78, 8.54], [-2.56, 8.25, 9.58], [5.13, 6.11, 9.58], [-3.84, 10.78, 10.97], [1.27, 3.59, 10.97], [2.56, 5.97, 10.99], [-5.13, 8.4, 10.99], [5.12, 6.14, 12.44], [-2.56, 8.24, 12.44], [-2.56, 10.78, 13.36], [-5.12, 9.33, 13.52], [2.56, 5.04, 13.52], [-6.4, 7.19, 14.58], [-3.84, 7.19, 14.58], [5.12, 5.06, 15.63], [-2.56, 9.31, 15.63], [2.52, 3.59, 15.78], [-5.12, 8.23, 16.76], [2.57, 6.14, 16.75], [1.3, 3.6, 18.2], [-3.82, 10.77, 18.08], [5.13, 5.95, 18.19], [-2.54, 8.4, 18.18], [2.6, 6.13, 19.6], [-5.07, 8.28, 19.52], [2.75, 3.6, 20.47], [-2.51, 9.36, 20.66], [5.25, 5.07, 20.73], [6.4, 7.19, 7.42], [3.85, 7.19, 7.42], [-2.56, 5.07, 8.48], [5.13, 9.3, 8.48], [0.0, 3.59, 8.54], [0.0, 1.07, 9.58], [0.0, 6.11, 9.58], [-1.27, 3.59, 10.97], [3.83, 10.78, 10.97], [-2.56, 5.97, 10.99], [5.12, 8.4, 10.99], [-0.0, 6.14, 12.44], [-0.0, 1.05, 12.44], [0.0, 3.59, 13.36], [5.12, 9.33, 13.52], [-2.56, 5.04, 13.52], [3.84, 7.19, 14.58], [6.4, 7.19, 14.58], [0.0, 5.05, 15.64], [-0.0, 2.14, 15.64], [-2.52, 3.59, 15.78], [5.12, 8.23, 16.76], [-2.57, 6.14, 16.75], [3.82, 10.77, 18.09], [-1.3, 3.6, 18.2], [-0.0, 5.95, 18.2], [0.0, 1.24, 18.22], [-2.6, 6.13, 19.59], [5.07, 8.28, 19.52], [-2.75, 3.6, 20.47], [0.0, 2.26, 20.72], [0.01, 5.05, 20.7], [-1.95, 8.07, 32.9], [-0.02, 9.32, 31.16], [-0.02, 6.97, 29.43], [-2.02, 8.22, 26.27], [-0.02, 9.34, 24.66], [-0.02, 7.32, 22.58], [-0.02, 4.48, 32.9], [1.9, 5.72, 31.16], [1.9, 3.37, 29.43], [-0.02, 4.62, 25.99], [1.91, 6.01, 24.49], [1.72, 3.5, 22.96], [-5.79, 8.07, 32.9], [-3.87, 9.32, 31.16], [-3.87, 6.97, 29.43], [-5.83, 8.16, 26.4], [-4.09, 9.16, 24.5], [-3.79, 7.11, 22.28], [-3.87, 4.48, 32.9], [-1.94, 5.72, 31.16], [-1.94, 3.37, 29.43], [-3.86, 4.63, 25.97], [-1.96, 6.01, 24.49], [-1.76, 3.5, 22.97], [5.74, 8.07, 32.9], [-0.02, 2.13, 31.16], [-0.02, 14.15, 29.43], [5.79, 8.16, 26.39], [-0.02, 1.7, 24.36], [-0.02, 14.08, 22.27], [-0.02, 11.67, 32.9], [-5.79, 5.72, 31.16], [1.9, 10.56, 29.43], [-0.02, 11.9, 26.04], [-5.85, 6.16, 24.35], [2.02, 10.67, 23.08], [1.9, 8.07, 32.9], [3.82, 9.32, 31.16], [3.82, 6.97, 29.43], [1.97, 8.21, 26.27], [4.04, 9.16, 24.49], [3.76, 7.11, 22.28], [3.82, 4.48, 32.9], [5.74, 5.72, 31.16], [-1.94, 10.56, 29.43], [3.81, 4.63, 25.98], [5.8, 6.16, 24.35], [-2.06, 10.67, 23.09]], "largest_force_eV_per_A": 0.044}, "notes_on_the_results": {"warnings": ["HfTe₂ has few states at its Fermi level, which its faces, strain or doping can therefore move, and it's calculated without spin–orbit coupling."]}, "run_times": ["structure search with the learned potential PET-MAD and D3 (144 atoms): 212 s on 16 vCPUs (AMD EPYC).", "r²SCAN+rVV10 relaxation of a slab in our DFT code, 7 runs (48 to 144 atoms): 43 to 1,195 s each on 16 vCPUs (AMD EPYC, Intel Xeon).", "r²SCAN+rVV10 single point of a slab in our DFT code, 3 runs (144 atoms): 267 to 312 s each on 60 vCPUs (AMD EPYC, Intel Xeon).", "r²SCAN+rVV10 single point of a slab in our DFT code, 4 runs (48 to 96 atoms): 188 to 299 s each on 16 vCPUs (AMD EPYC)."]}